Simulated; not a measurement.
{"formula": "TaCl4F", "space_group": "I-4", "property": "orbital make-up of the electronic states", "method": {"name": "r²SCAN+rVV10, with Löwdin's projections of the states", "program": "our DFT code", "known_error": "In our tests on 61 crystals, our DFT code and VASP agreed within 0.05 eV on a centre and 1 point on a share nine times in ten, but another choice of orbitals often changes a share by 10 to 60% of itself, and typically moves a centre by 0.1 eV, or by 0.3 for an early metal's d and 0.7 for a metal's p."}, "notes": ["Our DFT code projects the states on free atoms' orbitals, made orthogonal by Löwdin's method, and our own script averages over energy, so counts and shares are approximate.", "A shell's centre is the mean energy of the middle 80% of its filled states, over all its element's atoms, and its marks are the means around their 10% and 90% points. Its count includes its share of the bonds, so a formally empty shell has one too.", "What a shell has below the lowest energy that is counted, as in the 2s bands of N, O and F, is left out, so its count can be short.", "Energies are from the valence-band top, and states are counted down to −12 eV. A shell may have gaps between its marks, so its centre is a mean and needn't be a level. Weight in a distant band can pull a mark far out, and the centre too.", "The shares of the highest filled and the lowest empty state are means over any states that are degenerate with them. Those within 0.3 eV can differ, since a flatter band nearby can outweigh that state.", "The rest of the states lies in shells that aren't named, such as most elements' outer s, or in no orbital, as between the atoms. Most metals' empty p shells aren't projected on, so their neighbours' counts and shares take in part of that weight.", "These states are calculated without spin–orbit coupling, which would split Ta 5d.", "The remaining notes are on the crystal's structure and ground state.", "In a crystal of molecules, the gap in r²SCAN+rVV10 was typically 35 to 45% narrower than by G₀W₀ in our tests."], "caution": "The crystal's structure or ground state is in some doubt; see the notes after the results.", "structure": {"cell": {"a": 12.496, "c": 7.98}, "sites": [["Ta", "8g", 0.0476, 0.227, 0.0314], ["Cl", "8g", 0.042, 0.1701, 0.3066], ["Cl", "8g", 0.0368, 0.2336, 0.743], ["Cl", "8g", 0.0604, 0.6299, 0.0709], ["Cl", "8g", 0.1921, 0.7085, 0.4519], ["F", "8g", 0.0825, 0.8751, 0.0085]], "relaxed_in": "r²SCAN+rVV10", "starting_structure": "a measured one from the Crystallography Open Database"}, "values": {"filled_shells": {"Ta 5d": {"electrons_per_atom": 2.6, "centre_eV": -2.88, "lower_mark_eV": -5.6, "upper_mark_eV": -1.4}, "Cl 3p": {"electrons_per_atom": 5.3, "centre_eV": -1.41, "lower_mark_eV": -3.0, "upper_mark_eV": -0.2}, "F 2p": {"electrons_per_atom": 5.5, "centre_eV": -4.72, "lower_mark_eV": -6.5, "upper_mark_eV": -2.1}}, "shares_within_0.3_eV_of_the_valence_band_top_percent": {"Cl 3p": 97, "Ta 5d": 1, "F 2p": 1, "the rest": 1}, "shares_within_0.3_eV_of_the_conduction_band_bottom_percent": {"Ta 5d": 69, "Cl 3p": 26, "F 2p": 1, "the rest": 4}, "shares_of_the_highest_filled_state_percent": {"Cl 3p": 98, "Ta 5d": 1}, "shares_of_the_lowest_empty_state_percent": {"Ta 5d": 73, "Cl 3p": 23, "F 2p": 1, "the rest": 4}}, "ground_state": {"method": "r²SCAN+rVV10", "program": "our DFT code", "energy_above_hull_meV_per_atom": 0, "magnetic_order": "none"}, "notes_on_the_results": {"notes": ["The remaining notes are on the crystal's structure and ground state.", "The crystal's relaxation moved far from the starting structure."]}, "run_times": {"this_property": ["Our DFT code, r²SCAN+rVV10 single point with density of states (24 atoms, 4×4×4 k-mesh, 9×9×9 k-mesh for the density of states): 3.2 min on 16 vCPUs (Intel Xeon)."]}}